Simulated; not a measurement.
{"formula": "Pb2GeBr6", "space_group": "P-31m", "property": "refractive index and optical absorption", "method": {"name": "r²SCAN+rVV10 by independent particles, moved to HSE06's gap, without excitons, local fields, phonons or spin–orbit coupling", "program": "dft", "known_error": "In our tests on 54 crystals with direct gaps over 1.2 eV, it missed the refractive index measured below the gap by 3% on average, while Abbe numbers were about a quarter too high, and absorption near the edge was often only half the measured."}, "notes": ["Local fields would lower the index and the absorption most for light polarised perpendicular to its layers. In our tests on four layered semiconductors, that index less the one within the layers was 0.2 to 0.6 too high, so a large birefringence may be half the real one, and a small one many times too small or of the wrong sign. If p, d or f levels of Pb form a band edge, spin–orbit coupling mixes them, which can brighten a weak or forbidden transition, though not one that parity forbids, and can shrink the spread between polarisations.", "The onsets share the error of HSE06's gap. In our tests on ten halides of Tl or Pb, HSE06 without spin–orbit coupling missed the measured gap by 0.3 eV on average, either way.", "In our tests on five halides of Tl or Pb, HSE06's gap with the coupling was 0.4 to 1.0 eV narrower than the measured one.", "The remaining notes are on the crystal's structure and ground state.", "Without spin–orbit coupling, the gap in r²SCAN+rVV10 of a halide of Tl or Pb is typically about 10% too narrow.", "With spin–orbit coupling a gap in r²SCAN+rVV10 is usually too narrow, so it needn't be nearer the real one than the gap without."], "caution": "Some of these results are doubtful; see the notes after them.", "values": {"refractive_index_at_long_wavelengths": 2.26, "electronic_permittivity": 5.12, "refractive_index_at_589_nm": 2.39, "refractive_index_at_589_nm_by_polarisation": {"across c": 2.42, "along c": 2.32}, "birefringence_at_long_wavelengths": 0.08, "birefringence_at_589_nm": 0.092, "abbe_number": 14, "onset_of_direct_absorption_at_1_per_μm_eV": 3.43, "onset_above_band_gap_eV": 0.47, "onset_of_direct_absorption_at_10_per_μm_eV": 4.03, "direct_absorption_at_589_nm_per_μm": 0, "efficiency_of_an_ideal_solar_cell_0.5_μm_thick_by_direct_absorption_percent": 2.2}, "structure": {"cell": {"a": 7.37, "c": 6.366}, "sites": [["Pb", "2c", "1/3", "2/3", 0], ["Ge", "1a", 0, 0, 0], ["Br", "6k", 0.3118, 0, 0.2603]], "relaxed_in": "r²SCAN+rVV10", "starting_structure": "a calculated one from the Alexandria database"}, "ground_state": {"method": "r²SCAN+rVV10", "program": "dft", "energy_above_hull_meV_per_atom": 40, "magnetic_order": "none"}, "notes_on_the_results": {"notes": ["Every transition is moved up by 0.51 eV, which makes the least direct gap 2.96 eV, as in HSE06. That is also its band gap.", "The transition across r²SCAN+rVV10's least direct gap, at A, is weak: its Kane energy 2|p|²/m is 0.40 eV, as a mean over polarisations (0.00 across c and 1.2 along c). The first transition at that point whose mean Kane energy is 1 eV or more lies 1.32 eV higher.", "Direct absorption that is under 1 per μm, but can still matter in a thick piece, begins at the least direct gap of 2.96 eV.", "Some polarisation reaches 1 per μm at 3.12 eV, and at 3.67 eV all of them do, a spread of 0.55 eV. By axis, it is first reached at 3.67 eV across c and 3.12 eV along c.", "Up to 10 eV, the mean ε₂, smoothed by 0.1 eV, has a peak of 15 at 5.9 eV.", "Sunlight (AM1.5G) offers 2.1 mA/cm² above the band gap of 2.96 eV, of which a film 500 nm thick on a mirror, with no reflection at its front, absorbs 0.9. With only the radiative loss of a perfect absorber with that gap, a film's efficiency would be 2.2%.", "Spin–orbit coupling, which is left out, narrows the least direct gap by 0.35 eV, and may move the onsets by as much. The Abbe number would be lower, with the edge so near to blue light. A solar cell's efficiency could be far from this one."]}, "run_times": {"this_property": ["HSE06 single point with band energies (9 atoms, 36 k-points, bands at 3 k-points): 27 s on 16 vCPUs (Intel Xeon).", "r²SCAN+rVV10 single point with independent-particle optics (9 atoms, 80 k-points, 94 bands, k·p interpolation between the k-points): 37 s on 4 vCPUs (Intel Xeon).", "r²SCAN+rVV10 single point with independent-particle optics (9 atoms, 80 k-points, 1 k-point for the optics, 19 empty bands): 23 s on 4 vCPUs (Intel Xeon).", "Together these used 11 vCPU-minutes."]}}